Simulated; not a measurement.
{"formula": "Y4Si2O7S3", "space_group": "I4_1/amd", "property": "Seebeck coefficient against doping and temperature", "of": {"carriers": "holes"}, "method": {"name": "Boltzmann equation at a constant relaxation time, on r²SCAN's bands with spin–orbit coupling", "program": "The DFT code and BoltzTraP2 26.3.1", "known_error": "In our only tests with gaps over 1 eV in r²SCAN, on three oxides and TiCoSb, whose gaps reach 2.2 eV, it fell short of all 14 measured coefficients, typically by a third. Our checks add no k-points between the lines that a note describes, so a value can occasionally be off by several times what they show, above all where many bands cross near an edge, as in a supercell."}, "notes": ["Each mass is that of one parabolic band with as many holes and the same conductivity or Seebeck coefficient.", "The values without an axis are for grains of all orientations side by side.", "While one sign of carrier conducts, the coefficient depends on how the relaxation time changes with energy, and not on its length. The second set of values has scattering in proportion to the density of states, which in doped crystals missed measurements by more, nearly always falling short, and sometimes had the wrong sign.", "Doping only moves the Fermi level in the static crystal's bands, which is crude at 10²¹ per cm³. Phonon drag and polarons are left out, and whether the crystal can be so doped or so heated isn't calculated.", "The remaining notes are on the crystal's structure and ground state.", "The gap in r²SCAN is typically 20 to 30% too narrow, by our tests."], "caution": "Some of these results are doubtful; see the notes after them.", "values": {"net_doping_per_cm3": [1e+18, 1e+19, 1e+20, 1e+21], "seebeck_coefficient_microvolt_per_K": {"300 K": [660, 462, 269, 89], "600 K": [745, 546, 349, 159], "900 K": [783, 585, 387, 192]}, "seebeck_coefficient_with_scattering_by_density_of_states_microvolt_per_K": {"300 K": [552, 354, 162, 36], "600 K": [706, 508, 315, 167], "900 K": [784, 586, 390, 212]}, "seebeck_coefficient_by_axis_microvolt_per_K": {"a": {"300 K": [649, 451, 258, 81], "600 K": [751, 552, 356, 174], "900 K": [799, 601, 403, 212]}, "c": {"300 K": [null, null, null, null], "600 K": [null, null, null, null], "900 K": [764, 565, 367, 166]}}, "conductivity_over_relaxation_time_1e18_per_ohm_m_s": {"300 K": [0.0046, 0.046, 0.42, 2.6], "600 K": [0.0024, 0.023, 0.23, 1.9], "900 K": [0.0019, 0.019, 0.19, 1.7]}, "conductivity_over_relaxation_time_by_axis_1e18_per_ohm_m_s": {"a": {"300 K": [0.0038, 0.037, 0.34, 1.9], "600 K": [0.0019, 0.019, 0.18, 1.5], "900 K": [0.0016, 0.016, 0.16, 1.4]}, "c": {"300 K": [null, null, null, null], "600 K": [null, null, null, null], "900 K": [0.0025, 0.025, 0.25, 2.1]}}, "fermi_level_below_the_valence_band_top_eV": {"300 K": [-0.14, -0.08, -0.02, 0.05], "600 K": [-0.35, -0.23, -0.11, 0.02], "900 K": [-0.57, -0.39, -0.21, -0.01]}, "conductivity_mass_in_electron_masses": {"300 K": [6.1, 6.2, 6.6, 11], "600 K": [12, 12, 12, 15], "900 K": [15, 15, 15, 17]}, "seebeck_mass_in_electron_masses": {"300 K": [3.6, 3.6, 3.7, 3.2], "600 K": [3.5, 3.5, 3.5, 3.3], "900 K": [3.1, 3.1, 3.1, 3.0]}, "highest_power_factor_over_relaxation_time_1e10_W_per_m_K2_s": {"300 K": 3.7, "600 K": 4.9, "900 K": 6.2}, "doping_at_that_power_factor_per_cm3": {"300 K": 3e+20, "600 K": 7e+20, "900 K": 1e+21}, "seebeck_coefficient_at_that_power_factor_microvolt_per_K": {"300 K": 189, "600 K": 186, "900 K": 192}, "gap_of_these_bands_eV": 2.96}, "structure": {"origin_choice": 2, "cell": {"a": 11.674, "c": 13.638}, "sites": [["Y", "16g", 0.1718, 0.4218, 0.875], ["Y", "16h", 0, 0.0136, 0.3409], ["Si", "16h", 0, 0.1249, 0.0961], ["O", "8e", 0, 0.25, 0.1482], ["O", "16h", 0, 0.0178, 0.1738], ["O", "32i", 0.1224, 0.1089, 0.0415], ["S", "4a", 0, 0.75, 0.125], ["S", "4b", 0, 0.25, 0.375], ["S", "16f", 0.3535, 0, 0]], "relaxed_in": "r²SCAN", "starting_structure": "a measured one from the Crystallography Open Database"}, "ground_state": {"method": "r²SCAN", "program": "dft", "energy_above_hull_meV_per_atom": 0, "magnetic_order": "none"}, "notes_on_the_results": {"notes": ["The holes are so heavy that they may hop rather than move in bands, which the calculation assumes.", "The bands have a gap of 2.96 eV, against a gap of 2.97 eV without spin–orbit coupling.", "Within 0.3 eV of their top, the valence bands have maxima at Γ (one valley), at a point near k = (0.02, 0, 0.69) (2 valleys, 0.03 eV lower), at a point near k = (0.02, 0, 0.35) (2 valleys, 0.08 eV lower) and at Γ (one valley, 0.13 eV lower). Here k is in the reciprocal axes of the conventional cell. Valleys with a barrier of under 15 meV between them count as one. Where two bands cross, the interpolation can make the crossing look like a valley.", "The sums count the calculated bands' states within 1.2 eV of the band edges, with BoltzTraP2's limit on the Fermi function's argument (fd._FD_XMAX) set to 60. For the second set, our script finds the mean squared velocity at each energy in bins of 0.005 meV, on up to eight randomly shifted k-meshes.", "BoltzTraP2 interpolated the bands from 285 k-points that symmetry leaves distinct, and misses further points near the edges by about 1 meV. The crystal's lattice planes lie up to 8.9 Å apart, so each k-point near a band edge was put on a line of 16 across the zone, at right angles to those planes. As a check, the sums were repeated with lines of half as many, with other random shifts. That changes the given tables of Seebeck coefficients and conductivities by 5% or less, with a coefficient's size taken as at least 86 μV/K and at most 500. Any that it changes by over 5%, or doesn't give, is null, as is an axis's coefficient wherever its conductivity is. So is any mass or power factor that rests on one, or itself changes by over 10%, or whose best doping isn't settled.", "The highest power factor is sought among the dopings of 10¹⁷ to 10²¹ per cm³ that give the coefficient the carriers' own sign, and leave the Fermi level within 0.5 eV of the gap. At 900 K it is still rising at one of those limits."]}, "run_times": {"this_property": ["r²SCAN+SOC single point with band energies, 2 runs (64 atoms, 16 k-points): 42 s (bands at 12 k-points) and 2.6 min (bands at 40 k-points) on 16 vCPUs (AMD EPYC).", "r²SCAN+SOC single point with band energies, 3 runs (64 atoms, 16 k-points): from 13 min (bands at 90 k-points) to 19 min (bands at 91 k-points) on 16 vCPUs (Intel Xeon), summing to 46 min.", "BoltzTraP2, band interpolation and Boltzmann transport, 2 runs (64 atoms, 25 bands): 12 s (141 irreducible k-points) and 14 s (285 irreducible k-points) on 4 vCPUs (AMD EPYC).", "BoltzTraP2, band interpolation and search for valleys (64 atoms, 25 bands, 20 irreducible k-points): 3 s on 4 vCPUs (AMD EPYC).", "Together these used 13 vCPU-hours."]}}